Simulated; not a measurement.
{"property": "core-level binding energies and their shifts (XPS)", "molecule": "H2S", "molecule_name": "hydrogen sulfide", "structure_from": "One conformer of a single free molecule, which r²SCAN+rVV10 in our DFT code relaxed from the learned potential OrbMol's. Some such vapours are largely dimers, and some of these compounds may never have been made.", "series": ["Core levels of the hydrides of Si, P, S and Cl, as free molecules, changing the element", "Core levels of the hydrides of group 16, as free molecules, changing the element", "Core levels of H2S and the thiols, RSH, as free molecules, changing the group R"], "definition": "A binding energy is the energy that takes one electron out of that atom's core shell, with the other electrons relaxed and the nuclei held, as in the main line of an X-ray photoelectron spectrum (XPS). It counts from the vacuum level. A shift is this line less the other, so that a positive one is a higher binding energy. Its initial-state part is the change in the depth of the shell's Kohn–Sham level without a hole, and its final-state part is the rest, which is negative where the hole is better screened. Satellites, multiplets and vibrations are left out.", "method": "Plane-wave PAW DFT in VASP 6.6.1, in r²SCAN, HSE06, RPBE and PBEsol, all on that one structure, with a cutoff of 450 eV, real-space projectors, Gaussian smearing of 0.05 eV and a cube 12 Å wide, with the Coulomb kernel cut off. The PAW files are S_GW and H. Each energy is the difference of two self-consistent total energies, with and without the hole (ΔSCF). The hole is spherical and has no spin, and the rest of the core is frozen. The runs have no spin. The electron leaves the molecule. With a hole the bands' fillings are held, with few or no empty bands, so VASP's warnings of too few bands and of their order are expected. The energy is minimised until a step gains under 3 meV, or for at most 40 steps (twice, if those still gain over 30), in PBEsol from the ground state's orbitals, and then in each other functional from the last one's. That aims at the state which grows out of the ground state, though where the hole pulls an empty level down, electrons can drift into it. Charges are Bader's, from critic2, and count the hole's own. They're only a rough guide to a shift, since a hole makes its atom's basin swell, and the border between two atoms of one element moves easily.", "scale": "The calculation gives only differences, so each functional is made to match one measured line of each element, which no shift depends on: S 2p3/2 at 170.2 eV in H2S gas (as given by Jolly, 1980).", "known_errors": "Our lab check was on free molecules. r²SCAN missed 90 measured shifts between two gases or two atoms of one by 0.14 eV on average, or 7% of their mean size (HSE06 by 0.16 eV, RPBE by 0.21 eV and PBEsol by 0.17 eV), and by 0.8 at most, and had the right sign in 86 of the 86 of 0.2 eV or more. That met our own marks. On the molecules by which we chose the PAW files, r²SCAN's shifts differed on average from those of all-electron PySCF, whose whole core relaxes, by 0.29 eV for S (6%; 6 molecules; 0.05 eV in the final-state part alone). A line also depends on its structure: bonds 0.02 Å shorter moved one molecule's Hf 4f by 0.22 eV.", "second_code": "PySCF's runs here only serve as the reference for other gases' shifts.", "lines": [{"line": "S 2p3/2", "atom": "S1", "which_is": "S bonded to 2 H", "atoms_like_it_with_itself": 1, "bond_lengths_ang": {"H": [1.34, 1.34]}, "binding_energy_eV": {"r²SCAN": 170.2, "HSE06": 170.2, "RPBE": 170.2, "PBEsol": 170.2}, "in_r²SCAN": {"bader_charge_without_and_with_the_hole_e": [0.07, 0.08]}}], "structure": {"about": "In Å. The atoms with lines are numbered.", "atoms": ["S1 0.00 0.00 0.00", "H -0.96 -0.94 -0.10", "H 0.97 -0.92 -0.03"]}, "run_times": ["a molecule's ground state and core hole in PySCF, in r²SCAN (3 atoms): 5 s on 16 vCPUs (AMD EPYC).", "a molecule's ground state and core hole in PySCF, in CCSD(T) (3 atoms): 7 s on 16 vCPUs (Intel Xeon)."]}